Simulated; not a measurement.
{"formula": "Mg14CuZn", "space_group": "P-6m2", "property": "plasma frequency and Fermi velocity", "method": {"name": "r²SCAN", "program": "The DFT code and BoltzTraP2 26.3.1", "known_error": "In our tests on 28 metals, its plasma frequencies missed the measured ones by 13% in the median and were mostly too high, most of all in the magnets Fe and FeSn, at 1.7 and 2.6 times the measured."}, "notes": ["BoltzTraP2 interpolated the bands from 2254 irreducible k-points. The sums over the Fermi surface are at 300 K, without spin–orbit coupling. The plasma frequency is Drude's, unscreened. All electrons are taken to have one mean free path λ, which isn't calculated. Correlations that make electrons heavier are left out."], "values": {"plasma_frequency_eV": 5.89, "rms_fermi_velocity_1e5_m_per_s": 9.14, "resistivity_times_mean_free_path_1e-16_ohm_m2": 13.8, "lowest_plasma_frequency_eV": 5.74, "highest_plasma_frequency_eV": 6.18, "resistivity_times_mean_free_path_along_best_axis_1e-16_ohm_m2": 13.0, "resistivity_times_mean_free_path_along_worst_axis_1e-16_ohm_m2": 14.2}, "structure": {"cell": {"a": 6.224, "c": 9.924}, "sites": [["Mg", "2g", 0, 0, 0.2511], ["Mg", "3j", 0.8344, 0.1656, 0], ["Mg", "3k", 0.8332, 0.1668, 0.5], ["Mg", "6n", 0.495, 0.505, 0.2467], ["Cu", "1c", "1/3", "2/3", 0], ["Zn", "1d", "1/3", "2/3", 0.5]], "relaxed_in": "r²SCAN", "starting_structure": "a calculated one from the Alexandria database"}, "ground_state": {"method": "r²SCAN", "program": "dft", "energy_above_hull_meV_per_atom": 62, "magnetic_order": "none"}, "notes_on_the_results": {"notes": ["The plasma frequency is 5.74 eV in the ab plane and 6.18 along c, with a root mean square of 5.89. On their own k-mesh, these sums have 0.33 states per eV and atom at the Fermi level.", "The resistivity times λ is 14.2 × 10⁻¹⁶ Ω m² in the ab plane and 13.0 along c, with a harmonic mean of 13.8."]}, "run_times": {"this_property": ["r²SCAN single point with band energies, 12 runs (16 atoms, 196 k-points): from 11 s (bands at 30 k-points) to 85 s (bands at 1,127 k-points) on 16 vCPUs (AMD EPYC), summing to 8.2 min.", "BoltzTraP2, band interpolation and Boltzmann transport, 6 runs (16 atoms): from 9 s (13 bands, 30 irreducible k-points) to 47 s (13 bands, 2,254 irreducible k-points) on 4 vCPUs (AMD EPYC), summing to 2.0 min.", "Together these used 2.3 vCPU-hours."]}}